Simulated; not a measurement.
{"formula": "In14BiSb", "space_group": "Amm2", "property": "relaxed structure and formation energy", "method": {"name": "r²SCAN", "program": "dft", "known_error": "On alloys and other crystals with few anions or none in our tests, it missed measured formation enthalpies by 0.05 eV per atom and volumes by 1.5% on average. Its competing phases and elements may have used any of our builds. Put on one zero, their energies agreed within 0.13 meV per atom in nine of ten, but about one magnetic run in fifty ended in another state."}, "notes": ["DFT took every step of the relaxation. No distortion of lower symmetry was looked for, except any that an order of spins or orbitals brings, so the crystal may be unstable against one.", "The hull is built from a list of measured and predicted phases of these elements, in the same method. Most of those were relaxed by a learned potential and then loosely by DFT, which in a few left the potential's cell as it was.", "Without spin–orbit coupling, which lowers free atoms of Tl, Pb, Bi and Po, the cohesive energy is too high.", "The states at the Fermi level are averaged over about 0.1 eV.", "A label such as In1 counts that element's sites, in the structure's order.", "Our list of phases has no other structure of this formula, so none was compared."], "caution": "Some of these results are doubtful; see the notes after them.", "structure": {"cell": {"a": 7.675, "b": 6.436, "c": 17.886}, "sites": [["In", "2a", 0, 0, 0.0047], ["In", "2a", 0, 0, 0.5], ["In", "4c", 0.2495, 0, 0.6311], ["In", "4c", 0.2595, 0, 0.1359], ["In", "4d", 0, 0.2495, 0.2427], ["In", "4e", 0.5, 0.2496, 0.0176], ["In", "8f", 0.2369, 0.2502, 0.3854], ["Bi", "2b", 0.5, 0, 0.7696], ["Sb", "2b", 0.5, 0, 0.2726]], "relaxed_in": "r²SCAN", "before_relaxation": {"source": "a calculated one from the Alexandria database", "space_group": "Amm2", "cell": {"a": 10.977, "b": 6.871, "c": 11.792}, "sites": [["In", "2a", 0, 0, 0], ["In", "2a", 0, 0, 0.497], ["In", "4c", 0.2458, 0, 0.6629], ["In", "4c", 0.2517, 0, 0.1663], ["In", "4d", 0, 0.2496, 0.2477], ["In", "4e", 0.5, 0.2441, 0.0811], ["In", "8f", 0.2478, 0.2496, 0.4156], ["Bi", "2b", 0.5, 0, 0.825], ["Sb", "2b", 0.5, 0, 0.3424]]}}, "values": {"formation_energy_eV_per_atom": 0.011, "energy_above_hull_meV_per_atom": 68, "cohesive_energy_eV_per_atom": 2.39, "band_gap_eV": 0.0, "states_at_fermi_level_per_eV_per_atom": 0.42, "unenhanced_sommerfeld_coefficient_mJ_per_K2_per_mol_of_atoms": 0.99, "density_g_per_cm3": 7.29, "volume_Å3_per_atom": 27.61, "magnetic_order": "none", "formation_energy_with_spin_orbit_eV_per_atom": 0.011, "band_gap_with_spin_orbit_eV": 0.0, "states_at_fermi_level_with_spin_orbit_per_eV_per_atom": 0.42, "dimensions_of_bonding": 3, "is_polar": true, "nearest_neighbours_Å": {"In–In": 3.03, "In–Sb": 3.06, "In–Bi": 3.14}, "neighbours": {"In1, In5 and In6": "8 In at 3.08 to 3.23 Å", "In2": "8 In (2 at 3.03, 4 at 3.18 and 2 at 3.22 Å)", "In3": "7 In at 3.03 to 3.23 Å and 1 Bi at 3.14 Å", "In4": "1 Sb at 3.06 Å and 8 In (7 at 3.08 to 3.23 and 1 at 3.69 Å)", "In7": "7 In (6 at 3.11 to 3.23 and 1 at 3.64 Å), 1 Sb at 3.28 Å and 1 Bi at 3.31 Å", "Bi": "6 In (2 at 3.14 and 4 at 3.31 Å) and 2 Sb at 3.22 Å", "Sb": "6 In (2 at 3.06 and 4 at 3.28 Å) and 2 Bi at 3.22 Å"}, "lowest_mixture_of_other_formulas": [{"formula": "In", "space_group": "Cmce", "share_of_atoms": 0.75, "formation_energy_eV_per_atom": -0.019, "lies_below_the_elements_reference": true, "structure_is_by_analogy": true}, {"formula": "InBi", "space_group": "F-43m", "share_of_atoms": 0.125, "formation_energy_eV_per_atom": -0.087, "structure_is_from": "the Materials Project"}, {"formula": "InSb", "space_group": "F-43m", "share_of_atoms": 0.125, "formation_energy_eV_per_atom": -0.249, "structure_is_from": "the Materials Project"}], "energy_above_that_mixture_meV_per_atom": 68}, "notes_on_the_results": {"notes": ["The values with spin–orbit coupling rest on a further run, with no atom moved. All the others leave it out. The coupling's change in the states at the Fermi level is only rough, above all near a band's edge, since its tetrahedra aren't corrected for the bands' curvature.", "The crystal's relaxation moved far from the starting structure.", "Started from a learned potential's guess instead, DFT relaxes the crystal into another form, which isn't clearly lower.", "The formation energy is relative to tetragonal In, rhombohedral Bi and rhombohedral Sb.", "The InBi in the mixture lies 63 meV per atom below a measured form, which is in space group P4/nmm (COD 9008957).", "No moments survive from a start with parallel spins."]}, "run_times": {"relaxation_and_ground_state": ["The learned potential PET-MAD, first guess at the structure, which DFT may not use (16 atoms): 11 s on 4 vCPUs (AMD EPYC).", "r²SCAN single point, 4 runs (16 atoms): from 38 s (81 k-points, light settings) to 58 s (24 k-points, spin-polarised) on 4 vCPUs (Intel Xeon), summing to 3.0 min.", "r²SCAN single point, 3 runs (16 atoms): from 11 s (108 k-points, spin-polarised, light settings) to 27 s (240 k-points) on 16 vCPUs, summing to 57 s.", "r²SCAN relaxation, 7 runs (16 atoms): from 9 s (48 k-points, 6 steps) to 94 s (500 k-points, 10 steps) on 16 vCPUs (AMD EPYC), summing to 5.2 min.", "r²SCAN single point with band energies (16 atoms, 120 k-points, bands at 110 k-points): 68 s on 16 vCPUs (Intel Xeon).", "r²SCAN single point with density of states (16 atoms, 48 k-points, 384-point k-mesh for the density of states): 52 s on 16 vCPUs (Intel Xeon).", "r²SCAN+SOC single point with density of states (16 atoms, 48 k-points, 384-point k-mesh for the density of states): 75 s on 16 vCPUs (Intel Xeon).", "Together these used 2.7 vCPU-hours."]}}